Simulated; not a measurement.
{"formula": "PbAlBrCl4", "space_group": "C2/m", "property": "band gap", "method": {"name": "HSE06, without phonons or spin–orbit coupling, but for the values that name the coupling", "program": "dft", "known_error": "In our tests on ten halides of Tl or Pb, HSE06 without spin–orbit coupling missed the measured gap by 0.3 eV on average, either way."}, "notes": ["HSE06's band edges were sought on its k-mesh, at points where the ground state's bands lie at or near their edges, and where its own levels pointed to a narrower gap. So a place that symmetry doesn't fix is usually taken from those bands, and is only rough.", "The change that spin–orbit coupling makes to the gap is from HSE06 made self-consistent with it.", "In our tests on five halides of Tl or Pb, HSE06's gap with the coupling was 0.4 to 1.0 eV narrower than the measured one.", "Coordinates of k are in the reciprocal axes of the conventional cell."], "values": {"band_gap_eV": 4.79, "gap_type": "indirect", "valence_top_at": "zone-boundary point k = (0.5, 0.5, −0.5)", "conduction_bottom_at": "near k = (0.04, 0.51, −0.51)", "least_direct_gap_eV": 4.83, "least_direct_gap_at": "near k = (0.14, 0.51, −0.52)", "band_gap_with_spin_orbit_eV": 4.09, "least_direct_gap_with_spin_orbit_eV": 4.13}, "structure": {"cell": {"a": 11.539, "b": 9.179, "c": 9.506, "beta": 112.48}, "sites": [["Pb", "4i", 0.0629, 0, 0.2388], ["Al", "4i", 0.3534, 0, 0.6521], ["Br", "4i", 0.1732, 0, 0.0208], ["Cl", "4i", 0.1601, 0, 0.6255], ["Cl", "4i", 0.3434, 0, 0.4219], ["Cl", "8j", 0.0424, 0.3181, 0.2177]], "relaxed_in": "r²SCAN+rVV10", "starting_structure": "a calculated one from the Alexandria database"}, "ground_state": {"method": "r²SCAN+rVV10", "program": "dft", "energy_above_hull_meV_per_atom": 56, "band_gap_eV": 4.27, "band_gap_with_spin_orbit_eV": 3.55, "magnetic_order": "none"}, "notes_on_the_results": {"notes": ["At their nearest, the two edges' k-points lie 0.27 Å⁻¹ apart."]}, "run_times": {"this_property": ["HSE06 single point with band energies, 2 runs (14 atoms): 12 s (9 k-points, bands at 4 k-points) and 18 s (12 k-points, bands at 5 k-points) on 16 vCPUs (Intel Xeon).", "HSE06+SOC single point with band energies (14 atoms, 9 k-points, bands at 4 k-points): 71 s on 16 vCPUs (AMD EPYC).", "Together these used 27 vCPU-minutes."]}}